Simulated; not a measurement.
{"formula": "HgV4Te8", "space_group": "F-43m", "property": "band gap", "method": {"name": "HSE06, without phonons or spin–orbit coupling", "program": "dft", "known_error": "In our tests on 44 magnetic insulators of 3d metals, HSE06 missed the measured gap, mostly an edge of absorption, by 0.7 eV on average, and was usually too wide."}, "notes": ["The least direct gap is taken within one spin.", "Spin–orbit coupling, which is left out, may narrow or close this gap.", "In our tests on 257 tellurides, it took 0.2 eV off the gap in the median, and up to 0.6.", "HSE06 can open a false gap in a magnetic chalcogenide, pnictide or intermetallic compound of V, Cr, Fe, Co or Ni that is really a metal, or make a real gap far too wide: in one of our tests three times the measured one.", "HSE06 with spin–orbit coupling isn't set up here for magnets.", "The remaining notes are on the crystal's structure and ground state.", "r²SCAN+rVV10 can give a metal moments that are too large, or that the real one lacks, and can choose the wrong order."], "structure": {"cell": {"a": 11.159}, "sites": [["Hg", "4a", 0, 0, 0], ["V", "16e", 0.3916, 0.3916, 0.3916], ["Te", "16e", 0.1413, 0.1413, 0.1413], ["Te", "16e", 0.6295, 0.6295, 0.6295]], "relaxed_in": "r²SCAN+rVV10", "starting_structure": "a calculated one from the Alexandria database"}, "values": {"band_gap_eV": 0.17, "gap_type": "between opposite spins", "valence_top_at": "Γ", "conduction_bottom_at": "W", "least_direct_gap_eV": 0.22, "least_direct_gap_at": "Γ", "band_gap_with_spin_orbit_eV": null}, "ground_state": {"method": "r²SCAN+rVV10", "program": "dft", "energy_above_hull_meV_per_atom": 51, "band_gap_eV": 0.0, "band_gap_with_spin_orbit_eV": 0.0, "magnetic_order": "ferromagnetic"}, "notes_on_the_results": {"notes": ["The valence top is in the minority spin, and the conduction bottom in the other.", "The remaining notes are on the crystal's structure and ground state.", "Spin–orbit coupling takes the ground state's density of states at the Fermi level from 0.30 to 0.00 per eV per atom."]}, "run_times": {"this_property": ["HSE06 single point with band energies, 3 runs (13 atoms, 4×4×4 k-mesh, spin-polarised): from 2.5 min (bands at 1 k-point) to 3.9 min (bands at 2 k-points) on 16 vCPUs (Intel Xeon), summing to 9.6 min.", "HSE06 single point with band energies (13 atoms, 4×4×4 k-mesh, bands at 1 k-point, spin-polarised): 2.1 min on 32 vCPUs (Intel Xeon).", "PBEsol+U single point, 2 runs (13 atoms, 2×2×2 k-mesh, spin-polarised): 10 to 16 s each on 4 vCPUs (Intel Xeon).", "PBEsol+U search for the lowest filling of the orbitals (13 atoms, 2×2×2 k-mesh, spin-polarised, light settings): 3.0 min on 4 vCPUs (Intel Xeon).", "PBEsol+U single point, 2 runs (13 atoms, 2×2×2 k-mesh, spin-polarised): 7 to 34 s each on 4 vCPUs (Intel Xeon).", "Together these used 4.0 vCPU-hours."]}}